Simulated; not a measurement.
{"formula": "Sr4SbAsO", "space_group": "I4mm", "property": "point defect", "of": {"defect": "Sr vacancy", "site": ["Sr", "4b", 0, 0.5, 0.1608]}, "method": {"name": "DD-RSH-CAM supercell at one k-point, with the atoms held where r²SCAN+rVV10 left them after a search in PBEsol, and corrected for its size", "program": "VASP 6.6.1, with our DFT code for the band gap and the permittivities, and pydefect 0.10.1 for the correction"}, "notes": ["Charges from +4 to −2 were calculated, in a supercell of 56 atoms whose images lie 9.7 Å apart. There, at one mean-value k-point, away from Γ, VASP relaxed 32 defect structures with PBEsol, and then, with r²SCAN+rVV10, the best at each charge that the defect held. A relaxation stops, often at its first step in the second functional, once it is predicted to gain under 4 meV more in the first or 8 meV in the second, and that gain is counted. One that runs out of steps may have up to 50 meV left. The size correction (after Kumagai and Oba) uses a static permittivity of 14 to 21 by axis. Of three sites it is on the one that is lowest at a charge of −2, by 0.12 and 0.53 eV in PBEsol. Its other charges were started only there, and on another site its levels may differ.", "At a charge of 0 or above, the vacancy's holes can bond the anions around it in many ways. So further starting structures brought those anions together, or moved one towards the empty site. The most promising new structures, if any, were also relaxed in r²SCAN+rVV10, and count where it finds them clearly lower. A still lower one isn't ruled out.", "In our tests on nine oxides of Zn, Cd or main-group metals, DD-RSH-CAM's gap was always wider than the measured one, by 0.7 eV on average. So this gap may be too wide, and levels may lie nearer one edge or both than is given.", "The remaining notes are on the crystal's structure and ground state.", "The gap in r²SCAN+rVV10 is typically 20 to 30% too narrow, by our tests.", "With spin–orbit coupling a gap in r²SCAN+rVV10 is usually too narrow, so it needn't be nearer the real one than the gap without."], "caution": "Some of these results are doubtful; see the notes after them.", "structure": {"cell": {"a": 4.871, "c": 17.063}, "sites": [["Sr", "2a", 0, 0, 0], ["Sr", "2a", 0, 0, 0.3498], ["Sr", "4b", 0, 0.5, 0.1608], ["Sb", "2a", 0, 0, 0.8039], ["As", "2a", 0, 0, 0.5317], ["O", "2a", 0, 0, 0.1465]], "relaxed_in": "r²SCAN+rVV10", "starting_structure": "a calculated one, made by putting other elements into a structure from the Materials Project or the Crystallography Open Database and relaxing it with the learned potential PET-OMat"}, "values": {"host_band_gap_eV": 1.95, "stable_charges": null, "transition_levels": [{"charges": "0/-1", "above_valence_band_eV": null, "below_conduction_band_eV": null}, {"charges": "-1/-2", "above_valence_band_eV": null, "below_conduction_band_eV": null}]}, "ground_state": {"method": "r²SCAN+rVV10", "program": "our DFT code", "energy_above_hull_meV_per_atom": 0, "magnetic_order": "none"}, "notes_on_the_results": {"notes": ["VASP then ran DD-RSH-CAM on three of the defect's structures and on the perfect cell, with the atoms held. Those are the states that were stable in r²SCAN or might become so, and the hybrid hasn't tested any other charge. The valence-band top is the perfect cell's highest level, moved by r²SCAN's step from its k-point to the true top, and the gap of 2.0 eV is DD-RSH-CAM's by our DFT code. These values leave out spin–orbit coupling, which narrows the ground state's gap by 0.13 eV. DD-RSH-CAM's share of exact exchange falls from 100% at short range to 14% at long range, which is the inverse of the crystal's electronic permittivity, and is half way between at 0.4 Å.", "As the Fermi level rises through the gap, the defect's charge seems to go from 0 to −1, then −2. (0/−1) isn't settled: at a charge of 0, a further hole may well be held like the one before it, but this method can't show by how much. (−1/−2) isn't settled: at a charge of −1, the study in r²SCAN, with self-interaction taken out, traps its hole, and the hybrid binds it less than that study does, and by under 0.6 eV if at all, on a structure from that study. It isn't known whether the defect can turn positive.", "Counting from the valence-band top, the study from r²SCAN+rVV10's energies, in HSE06's gap of 1.7 eV, has (0/−1) not settled; (−1/−2) at 0.39 eV. That puts (−1/−2) 1.35 eV below HSE06's conduction-band bottom. That study's energy at a charge of −1 isn't plain r²SCAN's, whose self-interaction tends to spread a carrier. The trapped hole's energy is taken from its orbital, as calculated in the same structure without that carrier.", "At a charge of −2, its 2 nearest O (at first 2.45 Å away) move about 0.05 Å outwards.", "With self-interaction taken out, the study in r²SCAN traps a hole 0.39 eV from the valence-band top, at a charge of −1. Methods can differ by half an eV or more on such a carrier, even on one structure.", "These further numbers aren't settled. A state at a charge of −1 isn't counted, since a carrier is bound less than in r²SCAN with its self-interaction taken out. If it is counted, then by DD-RSH-CAM's own states, at −1 and −2, (−1/−2) lies 0.27 eV above the valence-band top."], "on_the_method": {"known_error": "This sort of defect wasn't checked systematically, but donors' levels deeper than 0.1 eV were 0.4 eV from measured ones on average, and anion vacancies' 0.2 eV."}}, "run_times": {"this_property": ["Our DFT code, r²SCAN DFPT permittivity and Born charges with their ground state (7 atoms, 72 k-points, 486-point k-mesh for the density and further k-points of its own for the field's response): 2.5 min on 4 vCPUs (AMD EPYC).", "Our DFT code, RPA@r²SCAN dielectric matrix at one q-point with its ground state (7 atoms, 9 k-points, 844 empty bands, 150 eV screening cutoff): 44 s on 16 vCPUs (Intel Xeon).", "Our DFT code, DD-RSH-CAM single point (7 atoms, 72 k-points): 34 s on 16 vCPUs (Intel Xeon).", "Our DFT code, r²SCAN single point, 2 runs (7 atoms): 9 s (75 k-points) and 14 s (243 k-points) on 4 vCPUs (AMD EPYC).", "Our DFT code, r²SCAN single point with band energies, 6 runs (7 atoms, 75 k-points): from 7 s (bands at 6 k-points) to 19 s (bands at 50 k-points) on 4 vCPUs (AMD EPYC), summing to 62 s.", "Our DFT code, HSE06 single point (7 atoms, 72 k-points): 33 s on 16 vCPUs (AMD EPYC).", "Our DFT code, r²SCAN single point with band energies (7 atoms, 147 k-points, bands at 4 k-points): 13 s on 4 vCPUs (Intel Xeon).", "Our DFT code, r²SCAN DFPT Γ-point phonons, permittivity and Born charges with their ground state (7 atoms, 72 k-points, 576-point k-mesh for the density and further k-points of its own for the field's response): 1.9 min on 16 vCPUs (Intel Xeon).", "pydefect, finite-size charge corrections, 39 runs: 2 to 6 s each on 4 vCPUs, summing to 1.8 min.", "Its runs, timed or not, include those on the perfect crystal, and the semilocal search for the defect's structures."]}}